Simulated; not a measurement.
{"material": "amorphous Ti₅₉Zn₄₁", "family": "amorphous metals", "design": {"base": "Ti", "second": "Zn", "second_percent": 41, "third": null, "third_percent": 0, "fourth": null, "fourth_percent": 0}, "nominal_atomic_percent": {"Ti": 59.0, "Zn": 41.0}, "method": "The learned potential PET-MAD-S 1.6 cooled 6 melts of about 100 atoms (starting temperature 1400 to 1700 K) at 11 to 13 K/ps, with its pressure corrected to DFT's, to 45% of their starting temperature, and then to 300 K in a few ps. r²SCAN then relaxed each glass's atoms and volume at 0 K. So fast a quench leaves more disorder than a real glass has, and the composition may really crystallise or unmix. VASP then calculated the cells in r²SCAN at one k-point, without spin. A cell counts as relaxed if no force is over 0.15 eV/Å. For the moduli, our DFT code relaxed the atoms of each cell further, to a tolerance of 0.01 eV/Å, in r²SCAN at one k-point, at VASP's volume and with spin treated as in VASP. In the cells that gave moduli, atoms moved by up to 0.18 Å, so some of the moduli are of a slightly different structure from the other values'. Our DFT code then relaxed the atoms again under each of six strains, at ±1%. A cell gives no moduli if an atom then moves by over 0.15 Å. The cells that stay elastic may be stiffer than the others. A standard error from two or three cells can be far too small. One k-point is coarse for a metal, so a finer mesh could move the moduli either way. The moduli are Voigt's averages, an upper bound. Neighbours are counted within the mean of their solid-angle shells, and their means are over the atoms. The mean bond length averages each kind of bond's median. The formation energy is from the elements' crystals and molecules, whose runs had their own cutoff and k-meshes, with no correction.", "check_against_measurements": {"summary": "Against measurements on amorphous metals, this method's mean error, and its root-mean-square error in a change, were: density 3% high and 9% (31 cases); Young's modulus 9% low and 17% (58 cases, and 2 with no value). Over amorphous materials of all sorts, they were 1% high and 2% for 50 bond lengths, and 1% high and 13% for 53 coordination numbers. No formation energy or thermal conductivity was compared. Magnetisations were compared almost only for alloys rich in Fe, Co and Ni. The spins start parallel, so a dilute alloy can keep a moment here and really be no ferromagnet, as Co₄₅Y₅₅ did, with 0.12 T. Moduli for which DFT relaxed the atoms under strain, as here, weren't compared with measurements. In those that were, a learned potential proposed how the atoms shift, which relaxes them less fully, and so gives stiffer values. So this record's method is probably further below measured moduli, on average, than that comparison shows.", "properties": {"density": {"bar": "missed, with an error in a change of 9%, against a bar of 5.5% and 80% for predicting no change", "least_change_taken_as_resolved": "10%"}, "Young's modulus": {"bar": "unchecked", "least_change_taken_as_resolved": "22%"}}}, "density_g_per_cm3": {"mean": 5.741, "standard_error": 0.007, "cells": 6}, "youngs_modulus_gpa": {"mean": 91.06, "standard_error": 5.263, "cells": 3}, "mean_coordination": {"mean": 12.157, "standard_error": 0.048, "cells": 6}, "mean_bond_length_angstrom": {"mean": 2.818, "standard_error": 0.003, "cells": 6}, "formation_energy_ev_per_atom": {"mean": -0.048, "standard_error": 0.001, "cells": 6}, "reuss_lower_bound_on_youngs_modulus_gpa": 79.129, "neighbours": {"Ti": {"Ti": {"number": 7.333, "median_distance_angstrom": 2.912}, "Zn": {"number": 5.291, "median_distance_angstrom": 2.802}}, "Zn": {"Ti": {"number": 7.614, "median_distance_angstrom": 2.802}, "Zn": {"number": 3.87, "median_distance_angstrom": 2.628}}}, "notes_on_the_results": {"remarks": ["Cell 2 gave no elastic constants. An atom moved by over 0.15 Å under a strain of 1%, which doesn't count as elastic.", "Cell 3 gave no elastic constants. An atom moved by over 0.15 Å under a strain of 1%, which doesn't count as elastic.", "Cell 4 gave no elastic constants. An atom moved by over 0.15 Å under a strain of 1%, which doesn't count as elastic."]}, "run_times": ["tight r²SCAN relaxation in our DFT code, 6 runs (100 atoms): 29 to 94 s each on 16 vCPUs (AMD EPYC, Intel Xeon).", "r²SCAN relaxations in our DFT code at a strain of each sign, 25 runs (100 atoms): 47 to 168 s each on 16 vCPUs (AMD EPYC, Intel Xeon)."]}